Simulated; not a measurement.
{"formula": "Cs2PdH2", "space_group": "Pnnm", "property": "spin–orbit splittings at the band edges", "method": {"name": "r²SCAN with spin–orbit coupling", "program": "dft", "known_error": "In our tests on 11 semiconductors with no atom heavier than tellurium, r²SCAN's split-off energies were typically 5% under the measured ones (in Carrier and Wei, arXiv:cond-mat/0403409), while its gaps are usually too narrow, and its spin splittings have had only one test against measurement (Sakano et al., arXiv:1205.3005)."}, "notes": ["The bands, and so the gap, were made self-consistent with spin–orbit coupling, with no atom moved.", "The crystal has an inversion, which with time reversal keeps every level twofold, so no band's spins are split.", "Coordinates of k are in the reciprocal axes of the conventional cell.", "The remaining notes are on the crystal's structure and ground state.", "The gap in r²SCAN+rVV10 is typically 20 to 30% too narrow, by our tests."], "structure": {"cell": {"a": 6.09, "b": 8.265, "c": 6.064}, "sites": [["Cs", "4g", 0.4515, 0.2522, 0], ["Pd", "2a", 0, 0, 0], ["H", "4g", 0.0569, 0.8017, 0]], "relaxed_in": "r²SCAN+rVV10", "starting_structure": "a calculated one from the Alexandria database"}, "values": {"r²SCAN_gap_without_the_coupling_eV": 1.8, "r²SCAN_gap_with_the_coupling_eV": 1.78, "valence_top_at": "Γ", "conduction_bottom_at": "near k = (0.33, 0, 0.33)", "valence_spin_splitting_meV": 0, "valence_spin_splitting_coefficient_α_eV_Å": 0, "conduction_spin_splitting_meV": 0, "conduction_spin_splitting_coefficient_α_eV_Å": 0}, "ground_state": {"method": "r²SCAN+rVV10", "program": "dft", "energy_above_hull_meV_per_atom": 26, "magnetic_order": "none"}, "notes_on_the_results": {"notes": ["Without the coupling, neither edge is a threefold level that lies clear of the other bands, so no split-off energy is given.", "The remaining notes are on the crystal's structure and ground state.", "The crystal's relaxation began in space group P2_1/c with 10 atoms in the primitive cell, and ended within 0.03 Å of the higher symmetry of space group Pnnm.", "Started from a learned potential's guess instead, DFT relaxes the crystal into another form, with space group Pnnm and 31.42 Å³ per atom, which is 5 meV per atom lower.", "The crystal lies 26 meV per atom above another structure of this formula, one built by analogy with a form of Na₂PdH₂, in space group I4/mmm."]}, "run_times": {"this_property": ["r²SCAN single point, 2 runs (10 atoms): 10 s (36 k-points) and 23 s (144 k-points) on 4 vCPUs (Intel Xeon).", "r²SCAN single point with band energies (10 atoms, 36 k-points, bands at 99 k-points): 7 s on 16 vCPUs (Intel Xeon).", "r²SCAN single point with band energies, 2 runs (10 atoms, 36 k-points): 13 s (bands at 10 k-points) and 15 s (bands at 34 k-points) on 4 vCPUs (Intel Xeon).", "r²SCAN+SOC single point with band energies (10 atoms, 36 k-points, with a search for the band edges over many further k-points): 7 s on 16 vCPUs (AMD EPYC).", "Together these used 7.8 vCPU-minutes."]}}